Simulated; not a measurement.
{"formula": "La5Ge3N", "space_group": "I4/mcm", "property": "relaxed structure and formation energy", "method": {"name": "r²SCAN", "program": "dft", "known_error": "On alloys and other crystals with few anions or none in our tests, it missed measured formation enthalpies by 0.05 eV per atom and volumes by 1.5% on average. Its competing phases and elements may have used any of our builds. Put on one zero, their energies agreed within 0.13 meV per atom in nine of ten, but about one magnetic run in fifty ended in another state."}, "notes": ["A learned potential took the relaxation's first steps, and DFT finished it. No distortion of lower symmetry was looked for, except any that an order of spins or orbitals brings, so the crystal may be unstable against one.", "The hull is built from a list of measured and predicted phases of these elements, in the same method. Most of those were relaxed by a learned potential and then loosely by DFT, which in a few left the potential's cell as it was.", "A label such as La1 counts that element's sites, in the structure's order.", "The formation energy is relative to double hcp La, diamond Ge and N₂ molecules.", "Our list of phases has no other structure of this formula, so none was compared."], "caution": "Some of these results are doubtful; see the notes after them.", "structure": {"cell": {"a": 8.357, "c": 14.291}, "sites": [["La", "4c", 0, 0, 0], ["La", "16l", 0.1545, 0.6545, 0.1469], ["Ge", "4a", 0, 0, 0.25], ["Ge", "8h", 0.3563, 0.8563, 0], ["N", "4b", 0, 0.5, 0.25]], "relaxed_in": "r²SCAN", "before_relaxation": {"source": "a calculated one from the Alexandria database", "space_group": "I4/mcm", "cell": {"a": 8.319, "c": 14.31}, "sites": [["La", "4c", 0, 0, 0], ["La", "16l", 0.1565, 0.6565, 0.1479], ["Ge", "4a", 0, 0, 0.25], ["Ge", "8h", 0.361, 0.861, 0], ["N", "4b", 0, 0.5, 0.25]]}}, "values": {"formation_energy_eV_per_atom": -1.072, "energy_above_hull_meV_per_atom": 26, "cohesive_energy_eV_per_atom": 5.08, "band_gap_eV": 0.0, "states_at_fermi_level_per_eV_per_atom": 0.08, "unenhanced_sommerfeld_coefficient_mJ_per_K2_per_mol_of_atoms": 0.2, "density_g_per_cm3": 6.17, "volume_Å3_per_atom": 27.72, "magnetic_order": "none", "dimensions_of_bonding": 3, "is_polar": false, "nearest_neighbours_Å": {"La–N": 2.35, "La–Ge": 3.18}, "neighbours": {"La1": "6 Ge (4 at 3.21 and 2 at 3.57 Å) and 8 La at 3.80 Å", "La2": "1 N at 2.35 Å, 5 Ge (1 at 3.18, 2 at 3.26 and 2 at 3.49 Å) and 6 La at 3.65 to 3.92 Å", "Ge1": "10 La (8 at 3.49 and 2 at 3.57 Å)", "Ge2": "8 La (2 at 3.18, 2 at 3.21 and 4 at 3.26 Å)", "N": "4 La at 2.35 Å [NLa₄ tetrahedron, angles 102 to 113°]"}, "shortest_distances_of_other_pairs_Å": {"Ge–Ge": 3.4}, "lowest_mixture_of_other_formulas": [{"formula": "La4Ge3", "space_group": "I-43d", "share_of_atoms": 0.778, "formation_energy_eV_per_atom": -0.974, "structure_is_by_analogy": true}, {"formula": "LaN", "space_group": "I4mm", "share_of_atoms": 0.222, "formation_energy_eV_per_atom": -1.531, "structure_is_from": "our own calculations"}], "energy_above_that_mixture_meV_per_atom": 26}, "notes_on_the_results": {"notes": ["The states at the Fermi level are averaged over about 0.1 eV. Its bands overlap so little that this average may be what gives it most of them, so they and the Sommerfeld coefficient are only rough.", "The LaN in the mixture lies 12 meV per atom below a measured form, which is in space group Fm-3m (COD 1537959).", "The relaxed crystal is itself among the listed phases, one from Alexandria.", "No lower state came from starting with parallel spins.", "It has no gap, as the valence and conduction bands overlap, by at least 0.18 eV.", "Its bands, in r²SCAN, touch or overlap only slightly, and that functional can close a real gap."]}, "run_times": {"relaxation_and_ground_state": ["The learned potential PET-MAD, first guess at the structure, which DFT may not use (18 atoms): 20 s on 4 vCPUs (Intel Xeon).", "r²SCAN single point, 2 runs (18 atoms): 12 s (75 k-points, light settings) and 21 s (3×3×3 k-mesh, spin-polarised) on 4 vCPUs (AMD EPYC).", "r²SCAN single point, 3 runs (18 atoms): from 11 s (75 k-points, spin-polarised, light settings) to 19 s (200 k-points) on 16 vCPUs (AMD EPYC), summing to 41 s.", "r²SCAN relaxation (18 atoms, 75 k-points, 6 steps): 13 s on 16 vCPUs (AMD EPYC).", "r²SCAN single point with band energies, 3 runs (18 atoms, 5×5×5 k-mesh): from 13 s (bands at 19 k-points) to 35 s (bands at 155 k-points) on 16 vCPUs (AMD EPYC), summing to 74 s.", "Together these used 38 vCPU-minutes."]}}